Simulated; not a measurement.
{"formula": "K2NaMoF6", "space_group": "Fm-3m", "property": "orbital make-up of the electronic states", "method": {"name": "r²SCAN+U (U = 2.7 eV on Mo), with Löwdin's projections of the states", "program": "our DFT code", "known_error": "In our tests on eleven compounds of Cr to Ni, VASP's U, which acts on other orbitals than our DFT code's, gave the d states 1 to 9 points more of the valence edge, in one made the lowest empty state another band's, and moved the d states' centre up by up to 0.4 eV and the anion's p down by up to 0.6 in the five where those were compared, while another choice of orbitals often changes a share by 10 to 60% of itself."}, "notes": ["Our DFT code projects the states on free atoms' orbitals, made orthogonal by Löwdin's method, and our own script averages over energy, so counts and shares are approximate.", "A shell's centre is the mean energy of the middle 80% of its filled states, over all its element's atoms, and its marks are the means around their 10% and 90% points. Its count includes its share of the bonds, so a formally empty shell has one too.", "What a shell has below the lowest energy that is counted, as in the 2s bands of N, O and F, is left out, so its count can be short.", "Energies are from the valence-band top, and states are counted down to −12 eV, or −17 for K 3p. A shell may have gaps between its marks, so its centre is a mean and needn't be a level. Weight in a distant band can pull a mark far out, and the centre too.", "The U lowers the filled states of the shell that it acts on and raises the empty ones, so these figures depend on its size.", "The shares of the highest filled and the lowest empty state are means over any states that are degenerate with them. Those within 0.3 eV can differ, since a flatter band nearby can outweigh that state.", "The remaining notes are on the crystal's structure and ground state.", "A real form can lie above another if it is made at high pressure or temperature. DFT can also misrank two forms, as r²SCAN puts rutile above anatase, and hcp Co above bcc.", "The gap in r²SCAN+U may be too narrow, but a U on Mo or W can also open a gap in a crystal that is really a metal.", "r²SCAN+U can choose the wrong magnetic order, or give one to a crystal that really has none."], "caution": "Some of these results are doubtful; see the notes after them.", "structure": {"cell": {"a": 8.498}, "sites": [["K", "8c", 0.25, 0.25, 0.25], ["Na", "4a", 0, 0, 0], ["Mo", "4b", 0.5, 0.5, 0.5], ["F", "24e", 0.2585, 0, 0]], "relaxed_in": "r²SCAN+U (U = 2.7 eV on Mo)", "starting_structure": "a measured one from the Crystallography Open Database"}, "values": {"filled_shells": {"K 3p": {"electrons_per_atom": 6.0, "centre_eV": -12.87, "lower_mark_eV": -12.9, "upper_mark_eV": -12.8}, "Mo 4d": {"electrons_per_atom": 3.9, "centre_eV": -2.54, "lower_mark_eV": -5.6, "upper_mark_eV": 0.0}, "F 2p": {"electrons_per_atom": 5.7, "centre_eV": -4.25, "lower_mark_eV": -5.5, "upper_mark_eV": -3.4}}, "shares_within_0.3_eV_of_the_valence_band_top_percent": {"Mo 4d": 67, "F 2p": 30, "the rest": 3}, "shares_within_0.3_eV_of_the_conduction_band_bottom_percent": {"F 2p": 1, "the rest": 99}, "shares_of_the_highest_filled_state_percent": {"Mo 4d": 66, "F 2p": 32, "the rest": 1}, "shares_of_the_lowest_empty_state_percent": {"the rest": 100}, "other_spins_edge_below_the_valence_band_top_eV": 3.21, "other_spins_edge_above_the_conduction_band_bottom_eV": 0.24, "top_and_bottom_have_opposite_spins": false}, "ground_state": {"method": "r²SCAN+U", "program": "our DFT code", "energy_above_hull_meV_per_atom": 8, "magnetic_order": "ferromagnetic", "kind_of_order_is_decided_in_this_method": false}, "notes_on_the_results": {"notes": ["The highest energy at which K 3p holds most of the states is −12.77 eV, and the next band begins 6.80 eV above that.", "The rest of the states lies in shells that aren't named, such as most elements' outer s, or in no orbital, as between the atoms. At the conduction-band bottom it is so large that the named shells are a poor description. Most metals' empty p shells aren't projected on, so their neighbours' counts and shares take in part of that weight.", "The remaining notes are on the crystal's structure and ground state.", "The crystal lies 8 meV per atom above another structure of this formula, one from Alexandria in space group P2_1/c.", "The magnetic order is undecided, since the lowest states are too close to rank with confidence.", "The gap depends on the order: in r²SCAN+U and on the same k-points, another state, with opposed spins and no net moment, has a gap that is 0.11 eV wider."]}, "run_times": {"this_property": ["Our DFT code, r²SCAN+U single point with density of states (10 atoms, 5×5×5 k-mesh, 12×12×12 k-mesh for the density of states, spin-polarised): 14 s on 16 vCPUs (AMD EPYC)."]}}